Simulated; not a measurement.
{"formula": "Ag8SnTe6", "space_group": "Pmn2_1", "property": "band gap", "method": {"name": "HSE06, without phonons or spin–orbit coupling, but for the values that name the coupling", "program": "dft", "known_error": "In our tests on 80 compounds of Cu or Ag, HSE06 missed the measured gap by 0.35 eV on average, and was usually too narrow."}, "notes": ["The change that spin–orbit coupling makes to the gap is from HSE06 made self-consistent with it."], "caution": "The crystal's structure or ground state is in some doubt; see the notes after the results.", "structure": {"cell": {"a": 8.429, "b": 8.226, "c": 11.625}, "sites": [["Ag", "2a", 0, 0.1228, 0], ["Ag", "2a", 0, 0.1873, 0.415], ["Ag", "4b", 0.1761, 1.0185, 0.2114], ["Ag", "4b", 0.2282, 0.6159, 0.8336], ["Ag", "4b", 0.2418, 0.6898, 0.0857], ["Sn", "2a", 0, 0.7448, 0.4782], ["Te", "2a", 0, 0.0131, 0.6145], ["Te", "2a", 0, 0.3163, 0.1982], ["Te", "2a", 0, 0.5027, 0.6365], ["Te", "2a", 0, 0.7951, 0.9536], ["Te", "4b", 0.2362, 0.257, 0.8464]], "relaxed_in": "r²SCAN+rVV10", "starting_structure": "a calculated one from the Alexandria database"}, "values": {"band_gap_eV": 0.77, "gap_type": "direct", "valence_top_at": "Γ", "conduction_bottom_at": "Γ", "least_direct_gap_eV": 0.77, "band_gap_with_spin_orbit_eV": 0.65, "least_direct_gap_with_spin_orbit_eV": 0.65}, "ground_state": {"method": "r²SCAN+rVV10", "program": "dft", "energy_above_hull_meV_per_atom": 44, "band_gap_eV": 0.44, "band_gap_with_spin_orbit_eV": 0.37, "magnetic_order": "none"}, "notes_on_the_results": {"notes": ["The coupling changes the ground state's gap by at most a third, and on average narrows its direct gaps by under a third of the least one, so the bands are taken not to be inverted by it.", "The remaining notes are on the crystal's structure and ground state.", "The crystal's relaxation moved far from the starting structure.", "The ground state's band edges weren't searched for again with spin–orbit coupling, so its gap with that may be too wide."]}, "run_times": {"this_property": ["HSE06 single point with band energies, 2 runs (30 atoms): 42 s (8 k-points, bands at 4 k-points) and 81 s (18 k-points, bands at 6 k-points) on 32 vCPUs (AMD EPYC).", "HSE06 single point, 2 runs (30 atoms): 33 s (8 k-points) and 55 s (18 k-points) on 32 vCPUs (AMD EPYC).", "HSE06+SOC single point (30 atoms, 18 k-points): 9.8 min on 32 vCPUs (AMD EPYC).", "Together these used 7.1 vCPU-hours."]}}